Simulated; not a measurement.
{"formula": "MgSe", "space_group": "F-43m", "property": "Bader charges", "method": {"name": "r²SCAN+rVV10, with Bader's analysis of the density", "program": "our DFT code", "known_error": "In our tests on over 100 crystals, our DFT code's and VASP's mean charges of an element differed by 0.01 e in the median, and by about 0.3 e at most, in perchlorates, where our DFT code's match a calculation with all the electrons."}, "notes": ["A Bader charge is not an oxidation state: in a salt it's usually smaller, and in an alloy it also counts how the atoms share the space.", "Our own script averages the atoms' charges, and gives any maximum of the density on a bond between two like atoms of a non-metal or metalloid to those atoms.", "The remaining notes are on the crystal's structure and ground state.", "The gap in r²SCAN+rVV10 is typically 20 to 30% too narrow, by our tests."], "structure": {"cell": {"a": 5.929}, "sites": [["Mg", "4a", 0, 0, 0], ["Se", "4c", 0.25, 0.25, 0.25]], "relaxed_in": "r²SCAN+rVV10", "starting_structure": "a calculated one from the Open Quantum Materials Database"}, "values": {"mean_charges_e": {"Mg": 1.65, "Se": -1.65}, "mean_basin_volumes_Å3": {"Mg": 6.8, "Se": 45.3}}, "ground_state": {"method": "r²SCAN+rVV10", "program": "our DFT code", "energy_above_hull_meV_per_atom": 24, "magnetic_order": "none"}, "notes_on_the_results": {"notes": ["The remaining notes are on the crystal's structure and ground state.", "The crystal lies 24 meV per atom above another structure of this formula, a measured one (COD 9008673) in space group Fm-3m."]}, "run_times": {"this_property": ["Our DFT code, r²SCAN+rVV10 single point with Bader charges (2 atoms, 9×9×9 k-mesh): 2 s on 4 vCPUs (AMD EPYC)."]}}